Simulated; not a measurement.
{"formula": "Ba2IrPdN", "space_group": "P4/mmm", "property": "relaxed structure and formation energy", "method": {"name": "r²SCAN+rVV10", "program": "dft"}, "notes": ["A learned potential took the relaxation's first steps, and DFT finished it. No distortion of lower symmetry was looked for, except any that an order of spins or orbitals brings, so the crystal may be unstable against one.", "The values with spin–orbit coupling rest on a further run, with no atom moved. All the others leave it out.", "The hull is built from a list of measured and predicted phases of these elements, in the same method. Most of those were relaxed by a learned potential and then loosely by DFT, which in a few left the potential's cell as it was.", "In our tests the cohesive energies of 22 transition metals missed by 0.4 eV per atom on average, and a compound carries its elements' errors in proportion.", "The states at the Fermi level are averaged over about 0.1 eV.", "The formation energy is relative to bcc Ba, fcc Ir, fcc Pd (ferromagnetic in r²SCAN+rVV10, unlike the real metal; the moments lower that metal by about 10 meV per Pd atom) and N₂ molecules.", "Our list of phases has no other structure of this formula, so none was compared."], "values": {"formation_energy_eV_per_atom": -0.612, "energy_above_hull_meV_per_atom": 41, "cohesive_energy_eV_per_atom": 4.87, "band_gap_eV": 0.0, "states_at_fermi_level_per_eV_per_atom": 0.46, "unenhanced_sommerfeld_coefficient_mJ_per_K2_per_mol_of_atoms": 1.09, "density_g_per_cm3": 8.0, "volume_Å3_per_atom": 24.37, "magnetic_order": "none", "formation_energy_with_spin_orbit_eV_per_atom": -0.612, "band_gap_with_spin_orbit_eV": 0.0, "states_at_fermi_level_with_spin_orbit_per_eV_per_atom": 0.48, "dimensions_of_bonding": 3, "is_polar": false, "nearest_neighbours_Å": {"Ir–N": 1.86, "Ba–N": 2.86, "Ba–Pd": 3.41}, "neighbours": {"Ba": "2 N at 2.86 Å (180° apart), 4 Ir at 3.41 Å and 4 Pd at 3.41 Å", "Ir": "2 N at 1.86 Å (180° apart) and 8 Ba at 3.41 Å", "Pd": "8 Ba at 3.41 Å", "N": "2 Ir at 1.86 Å (180° apart) and 4 Ba at 2.86 Å [NIr₂Ba₄ octahedron]"}, "shortest_distances_of_other_pairs_Å": {"Ba–Ba": 3.73, "Ir–Ir": 3.73, "Pd–Pd": 3.73}, "lowest_mixture_of_other_formulas": [{"formula": "BaIrN", "space_group": "P4/mmm", "share_of_atoms": 0.6, "formation_energy_eV_per_atom": -0.712, "structure_is_from": "our own calculations"}, {"formula": "BaPd", "space_group": "P6_3/mmc", "share_of_atoms": 0.4, "formation_energy_eV_per_atom": -0.565, "structure_is_from": "the Materials Project"}], "energy_above_that_mixture_meV_per_atom": 41}, "structure": {"cell": {"a": 5.716, "c": 3.729}, "sites": [["Ba", "2e", 0, 0.5, 0.5], ["Ir", "1a", 0, 0, 0], ["Pd", "1c", 0.5, 0.5, 0], ["N", "1b", 0, 0, 0.5]], "relaxed_in": "r²SCAN+rVV10", "before_relaxation": {"source": "a calculated one from the Alexandria database", "space_group": "P4/mmm", "cell": {"a": 5.828, "c": 3.775}, "sites": [["Ba", "2e", 0, 0.5, 0.5], ["Ir", "1a", 0, 0, 0], ["Pd", "1c", 0.5, 0.5, 0], ["N", "1b", 0, 0, 0.5]]}}, "notes_on_the_results": {"notes": ["No lower state came from starting with parallel or opposed spins. The first, coarse run had moments, which died in the relaxation."], "on_the_method": {"known_error": "On compounds with a large volume per atom in our tests, it missed measured formation enthalpies by 0.06 eV per atom and volumes by 1.7% on average. Its competing phases and elements may have used any of our builds. Put on one zero, their energies agreed within 0.13 meV per atom in nine of ten, but about one magnetic run in fifty ended in another state."}}, "run_times": {"relaxation_and_ground_state": ["The learned potential PET-MAD, first guess at the structure, which DFT may not use (5 atoms): 24 s on 4 vCPUs (Intel Xeon).", "r²SCAN+rVV10 single point, 12 runs: from 7 s (5 atoms, 252 k-points, light settings) to 43 s (10 atoms, 5×5×5 k-mesh, spin-polarised, light settings) on 4 vCPUs (AMD EPYC), summing to 2.6 min.", "r²SCAN+rVV10 single point (10 atoms, 160 k-points, spin-polarised, light settings): 8 s on 16 vCPUs (AMD EPYC).", "r²SCAN+rVV10 relaxation, 2 runs (5 atoms, 300 k-points, spin-polarised, 5 steps): 11 to 13 s each on 16 vCPUs (AMD EPYC).", "r²SCAN+rVV10 single point with band energies (5 atoms, 350 k-points, bands at 188 k-points): 11 s on 4 vCPUs (AMD EPYC).", "r²SCAN+rVV10 single point with density of states (5 atoms, 200 k-points, 1,600-point k-mesh for the density of states): 13 s on 4 vCPUs (AMD EPYC).", "r²SCAN+rVV10+SOC single point with density of states (5 atoms, 200 k-points, 1,600-point k-mesh for the density of states): 15 s on 16 vCPUs (AMD EPYC).", "Together these used 26 vCPU-minutes."]}}